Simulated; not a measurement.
{"formula": "CsMgScBr6", "space_group": "P312", "property": "band gap", "method": {"name": "HSE06, without phonons or spin–orbit coupling, but for the values that name the coupling", "program": "dft"}, "notes": ["The change that spin–orbit coupling makes to the gap is from HSE06 made self-consistent with it."], "values": {"band_gap_eV": 4.73, "gap_type": "direct", "valence_top_at": "Γ", "conduction_bottom_at": "Γ", "least_direct_gap_eV": 4.73, "band_gap_with_spin_orbit_eV": 4.54, "least_direct_gap_with_spin_orbit_eV": 4.54}, "structure": {"cell": {"a": 6.835, "c": 8.131}, "sites": [["Cs", "1a", 0, 0, 0], ["Mg", "1d", "1/3", "2/3", 0.5], ["Sc", "1f", "2/3", "1/3", 0.5], ["Br", "6l", 0.3668, 0.0017, 0.6878]], "relaxed_in": "r²SCAN+rVV10", "starting_structure": "a calculated one from the Alexandria database"}, "ground_state": {"method": "r²SCAN+rVV10", "program": "dft", "energy_above_hull_meV_per_atom": 48, "band_gap_eV": 3.75, "magnetic_order": "none"}, "notes_on_the_results": {"on_the_method": {"known_error": "In our tests on ten ionic halides to which it gave 4 to 6 eV, HSE06 was 1.1 to 2.6 eV narrower than the measured band gap."}}, "run_times": {"this_property": ["HSE06 single point with band energies, 2 runs (9 atoms): 10 s (18 k-points, bands at 3 k-points) and 13 s (3×3×3 k-mesh, bands at 4 k-points) on 16 vCPUs (AMD EPYC).", "r²SCAN+SOC single point with band energies (9 atoms, 3×3×3 k-mesh, with a search for the band edges over many further k-points): 5 s on 16 vCPUs (AMD EPYC).", "HSE06+SOC single point (9 atoms, 18 k-points): 63 s on 16 vCPUs (Intel Xeon).", "r²SCAN single point, 2 runs (9 atoms): 9 s (48 k-points) and 17 s (150 k-points) on 4 vCPUs (Intel Xeon).", "r²SCAN single point with band energies, 2 runs (9 atoms, 48 k-points): 13 s (bands at 9 k-points) and 24 s (bands at 38 k-points) on 4 vCPUs (Intel Xeon).", "Together these used 28 vCPU-minutes."]}}